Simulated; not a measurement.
{"formula": "Sr2NiSn8", "space_group": "P4/mmm", "property": "electric field gradients and quadrupole couplings", "method": {"name": "r²SCAN", "program": "our DFT code", "known_error": "In our tests on 74 crystals, 83 quadrupole couplings of various elements lay typically 10% from the measured ones, and within 25% four times in five, though small ones can be far off."}, "notes": ["The gradients are for atoms at rest. Vzz is the tensor's principal value of largest size. A coupling is the size of eQVzz/h, for the isotope's tabulated quadrupole moment Q (Stone, IAEA, INDC(NDS)-0833, 2021). A site's number counts its element's sites in the structure's order.", "Spin–orbit coupling is left out, which can move the gradients at and beside Sn. In our tests it moved some heavy elements' by next to nothing, and Bi's in Bi₂Se₃ by over half.", "The gradient at Ni is less sure than the known error says. In our repeats of gradients over 0.3 × 10²¹ V/m² that passed our other checks, our DFT code's and VASP's sizes differed by over a quarter at 17 of 48 sites of Ni and 12 of 44 of Ir, against 4% of all others.", "The remaining notes are on the crystal's structure and ground state.", "r²SCAN puts grey tin, the reference for Sn, about 0.1 eV per atom too far below white tin, the metal (against the real difference in Mehl et al., arXiv:2010.07168). So a metal's formation energy can be about 0.1 eV too high for each Sn atom, as our fit to measured intermetallics also finds, with a wide scatter. That changes its energy above the hull only where elemental Sn is a competing phase."], "caution": "Some of these results are doubtful; see the notes after them.", "values": {"sites": {"Sr": {"Vzz_1e21_V_per_m2": 0.9, "asymmetry": 0.0, "isotope": "87Sr", "quadrupole_coupling_size_MHz": 6.62, "highest_NQR_line_MHz": 1.1}, "Ni": {"Vzz_1e21_V_per_m2": -0.54, "asymmetry": 0.0, "Vzz_axis": "along c", "isotope": "61Ni", "quadrupole_coupling_size_MHz": 2.12, "highest_NQR_line_MHz": 1.06}, "Sn1": {"Vzz_1e21_V_per_m2": 12.9, "asymmetry": 0.09}, "Sn2": {"Vzz_1e21_V_per_m2": 17.0, "asymmetry": 0.0}, "Sn3": {"Vzz_1e21_V_per_m2": 13.3, "asymmetry": 0.11}}}, "structure": {"cell": {"a": 4.752, "c": 12.717}, "sites": [["Sr", "2g", 0, 0, 0.3057], ["Ni", "1a", 0, 0, 0], ["Sn", "2e", 0, 0.5, 0.5], ["Sn", "2h", 0.5, 0.5, 0.31], ["Sn", "4i", 0, 0.5, 0.1157]], "relaxed_in": "r²SCAN", "starting_structure": "a calculated one from the Alexandria database"}, "ground_state": {"method": "r²SCAN", "program": "our DFT code", "energy_above_hull_meV_per_atom": 115, "magnetic_order": "none"}, "notes_on_the_results": {"notes": ["At Ni, a coarser mesh of k-points changes the gradient by 7%.", "By Löwdin's projections, Ni's d orbitals hold 8.93 electrons, and dxy + dx²−y² − (dxz + dyz)/2 − dz² is −0.04, with z along the axis of Vzz. These counts move charge from anions to cations, so they compare only between sites with like neighbours, and to about 0.03 electron. A positive imbalance makes Vzz more positive, but uneven p orbitals, which aren't counted, often outweigh it.", "At Sr, Sn1, Sn2 and Sn3, a coarser mesh of k-points may change the gradient by up to a quarter, or by 0.04 × 10²¹ V/m² where it is small."]}, "run_times": {"this_property": ["Our DFT code, r²SCAN single point with electric field gradients (11 atoms, 726 k-points): 39 s on 16 vCPUs (Intel Xeon).", "Our DFT code, r²SCAN single point with electric field gradients (11 atoms, 324 k-points): 43 s on 4 vCPUs (Intel Xeon).", "Our DFT code, r²SCAN single point (11 atoms, 324 k-points): 59 s on 4 vCPUs (Intel Xeon).", "Together these used 17 vCPU-minutes."]}}